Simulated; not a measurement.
{"formula": "Cs2ReBr2Cl4", "space_group": "I4/mmm", "property": "Bader charges", "method": {"name": "r²SCAN+rVV10, with Bader's analysis of the density", "program": "our DFT code", "known_error": "In our tests on over 100 crystals, our DFT code's and VASP's mean charges of an element differed by 0.01 e in the median, and by about 0.3 e at most, in perchlorates, where our DFT code's match a calculation with all the electrons."}, "notes": ["A Bader charge is not an oxidation state: in a salt it's usually smaller, and in an alloy it also counts how the atoms share the space.", "Our own script averages the atoms' charges, and gives any maximum of the density on a bond between two like atoms of a non-metal or metalloid to those atoms.", "The values leave out spin–orbit coupling.", "The remaining notes are on the crystal's structure and ground state.", "Without a U, the gap in r²SCAN+rVV10 of a compound with moments on an open d shell can be several times too narrow.", "With spin–orbit coupling a gap in r²SCAN+rVV10 is usually too narrow, so it needn't be nearer the real one than the gap without.", "The magnetic orders were compared without spin–orbit coupling, which is strong on Re, and can change which is lowest.", "r²SCAN+rVV10 can choose the wrong magnetic order, or give one to a crystal that really has none."], "values": {"mean_charges_e": {"Cs": 0.87, "Re": 1.71, "Br": -0.52, "Cl": -0.6}, "mean_basin_volumes_Å3": {"Cs": 35.6, "Re": 13.8, "Br": 34.9, "Cl": 30.1}}, "structure": {"cell": {"a": 7.41, "c": 10.063}, "sites": [["Cs", "4d", 0, 0.5, 0.25], ["Re", "2a", 0, 0, 0], ["Br", "4e", 0, 0, 0.2507], ["Cl", "8h", 0.226, 0.226, 0]], "relaxed_in": "r²SCAN+rVV10", "starting_structure": "a calculated one from the Alexandria database"}, "ground_state": {"method": "r²SCAN+rVV10", "program": "our DFT code", "energy_above_hull_meV_per_atom": 2, "magnetic_order": "antiferromagnetic"}, "run_times": {"this_property": ["Our DFT code, r²SCAN+rVV10 single point with Bader charges (18 atoms, 72 k-points, spin-polarised): 33 s on 16 vCPUs (Intel Xeon)."]}}